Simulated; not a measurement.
{"material": "amorphous Hf₅₄Mg₃₄Si₁₂ oxide", "family": "amorphous high-κ oxides", "design": {"base": "Hf", "second": "Si", "second_percent": 12, "third": "Mg", "third_percent": 34, "fourth": null, "fourth_percent": 0, "nitrogen": 0}, "nominal_atomic_percent": {"Hf": 20.3, "Mg": 12.78, "O": 62.41, "Si": 4.51}, "method": "One cell of this glass, which learned potentials quenched from the melt and DFT then relaxed. One cell's values scatter about the glass's. Springs kept the hot anions from pairing. So fast a quench leaves more disorder than a real glass has, and the composition may really crystallise or unmix. VASP then calculated the cells in r²SCAN+rVV10 at one k-point, without spin. A cell counts as relaxed if no force is over 0.15 eV/Å. A learned potential proposes how the ions follow a strain or a field, and directions in which it slides are pinned. That can leave one cell's modulus a fifth too high. The moduli are Voigt's averages, an upper bound. Neighbours are counted within 1.32 times the cation's usual distance to its three nearest anions, and their means are over the cations. The mean bond length averages each kind of bond's median. The formation energy is from the elements' crystals and molecules, whose runs had their own cutoff and k-meshes, with no correction. The electrons' responses are plain r²SCAN's. The spectrum is of independent electrons on a finer mesh, with the empty bands raised by HSE06's shift. Tauc's line is fitted where α is 30,000 to 200,000 per cm, and no gap is given where it ends well below the cells' lowest transitions. The index is at 633 nm, from ε∞ in a finite field, with that spectrum's dispersion.", "check_against_measurements": {"summary": "Against measurements on dense films and bulk glasses of oxides and oxynitrides, this method's mean error, and its root-mean-square error in a change, were: density 1% low and 5% (45 cases); Young's modulus 18% low and 21% (29 cases); index 1% high and 3% (34 cases); dielectric constant κ 3% low and 37% (76 cases); Tauc gap 13% low and 23% (31 cases, and 1 with no value). Over amorphous materials of all sorts, they were 1% high and 2% for 50 bond lengths, and 1% high and 13% for 53 coordination numbers. No formation energy or thermal conductivity was compared.", "properties": {"density": {"bar": "met", "least_change_taken_as_resolved": "12%"}, "Young's modulus": {"bar": "missed, with an error in a change of 21% (23% among films), against a bar of 11% and 64% for predicting no change", "least_change_taken_as_resolved": "26%"}, "refractive index": {"bar": "missed, with an error in a change of 4.1% among films, against a bar of 3.5% and 19% for predicting no change", "least_change_taken_as_resolved": "7%"}, "dielectric constant κ": {"bar": "missed, with an error in a change of 37% (45% among films), against a bar of 15% and 90% for predicting no change", "least_change_taken_as_resolved": "57%"}, "Tauc gap": {"bar": "missed, with an error in a change of 23%, against a bar of 9% and 39% for predicting no change", "least_change_taken_as_resolved": "26%"}, "mean bond length": {"bar": "missed, with an error in a change of 2.7% among films, against a bar of 2% and 22% for predicting no change", "least_change_taken_as_resolved": "4%"}, "mean coordination number": {"bar": "missed, with an error in a change of 13% (15% among films), against a bar of 10% and 69% for predicting no change", "least_change_taken_as_resolved": "17%"}}}, "atoms_in_the_cell": {"Hf": 21, "Mg": 13, "O": 63, "Si": 4}, "density_g_per_cm3": 7.048, "youngs_modulus_gpa": 121.681, "mean_coordination": 5.605, "mean_bond_length_angstrom": 2.044, "formation_energy_ev_per_atom": -3.423, "static_dielectric_constant": 15.732, "refractive_index": 1.914, "tauc_gap_ev": 5.662, "bulk_modulus_gpa": 119.481, "shear_modulus_gpa": 45.736, "electronic_dielectric_constant": 3.572, "hse06_gap_between_levels_at_gamma_ev": 5.27, "failures": [], "structure_from_the_learned_potential": {"cubic_cell_side_angstrom": 10.7, "positions_angstrom": {"Hf": [[6.676, 8.768, 7.218], [4.332, 6.529, 5.721], [3.552, 9.301, 8.526], [8.545, 2.324, 2.014], [2.557, 3.581, 5.762], [10.116, 9.89, 3.406], [7.886, 3.789, 9.839], [5.067, 6.602, 2.095], [10.551, 4.863, 2.164], [1.641, 6.56, 7.749], [8.636, 1.158, 7.854], [5.767, 3.75, 3.979], [10.529, 1.919, 4.79], [6.931, 0.987, 4.82], [5.743, 1.077, 9.459], [5.901, 9.153, 0.382], [3.043, 0.885, 3.877], [2.918, 4.14, 2.565], [9.335, 10.13, 10.532], [1.966, 6.864, 0.239], [3.581, 3.803, 9.239]], "Mg": [[0.399, 3.925, 9.857], [9.349, 7.467, 0.738], [9.68, 8.112, 5.747], [9.849, 3.922, 7.188], [2.363, 1.287, 7.789], [1.027, 1.398, 1.305], [0.54, 9.292, 8.604], [6.056, 3.742, 7.208], [4.749, 9.062, 4.041], [5.38, 2.129, 1.47], [9.293, 6.883, 8.537], [1.422, 9.507, 5.789], [1.984, 7.653, 3.471]], "O": [[9.238, 6.48, 2.487], [5.219, 0.229, 4.236], [5.751, 0.375, 0.652], [3.701, 9.34, 10.581], [6.744, 6.704, 3.187], [6.024, 5.333, 5.732], [9.312, 3.929, 0.703], [8.61, 6.483, 5.072], [8.094, 4.751, 7.019], [4.134, 2.454, 2.955], [5.863, 4.671, 9.27], [5.215, 4.56, 2.183], [10.089, 0.137, 8.671], [0.404, 8.389, 4.333], [6.072, 6.997, 8.124], [8.774, 0.853, 3.656], [0.61, 3.307, 6.132], [9.453, 2.95, 8.864], [1.877, 2.937, 3.916], [2.791, 1.561, 5.845], [8.451, 8.697, 4.0], [0.226, 6.026, 0.455], [2.0, 10.116, 7.591], [7.957, 5.958, 9.81], [7.81, 8.796, 0.475], [7.713, 0.266, 9.507], [1.25, 10.482, 10.688], [2.582, 5.546, 9.425], [1.414, 3.517, 1.209], [1.446, 5.61, 3.093], [7.12, 2.65, 0.509], [7.711, 4.278, 4.259], [4.049, 3.735, 7.331], [5.646, 6.941, 0.084], [8.938, 2.173, 6.101], [0.475, 7.977, 7.019], [2.07, 8.416, 1.599], [6.73, 2.189, 3.021], [9.698, 1.132, 0.962], [0.008, 5.428, 8.278], [2.42, 5.671, 6.171], [7.288, 10.686, 6.63], [5.619, 8.193, 5.638], [10.562, 0.02, 5.513], [3.905, 4.568, 4.509], [2.935, 0.351, 1.825], [5.177, 8.636, 2.135], [3.508, 7.712, 7.209], [5.999, 2.537, 5.604], [3.306, 5.859, 1.302], [9.922, 3.244, 3.212], [8.458, 8.085, 7.252], [10.038, 9.197, 1.602], [1.89, 2.849, 8.933], [3.91, 7.114, 3.861], [4.109, 0.629, 8.406], [5.668, 9.456, 8.915], [0.831, 0.735, 3.243], [1.98, 8.016, 9.271], [4.539, 2.514, 10.386], [6.919, 2.438, 8.421], [9.964, 8.306, 9.743], [2.852, 9.625, 4.406]], "Si": [[6.34, 6.22, 9.48], [2.469, 9.852, 0.857], [8.223, 7.148, 3.575], [7.682, 5.225, 5.549]]}}, "structure_relaxed_by_dft": {"cubic_cell_side_angstrom": 10.69, "positions_angstrom": {"Hf": [[6.666, 8.761, 7.21], [4.325, 6.517, 5.711], [3.557, 9.295, 8.517], [8.529, 2.319, 2.004], [2.552, 3.585, 5.758], [10.099, 9.888, 3.394], [7.872, 3.784, 9.829], [5.051, 6.602, 2.091], [10.529, 4.857, 2.164], [1.647, 6.566, 7.742], [8.634, 1.16, 7.835], [5.767, 3.756, 3.975], [10.534, 1.925, 4.778], [6.933, 0.989, 4.813], [5.756, 1.079, 9.462], [5.902, 9.138, 0.378], [3.06, 0.878, 3.884], [2.915, 4.139, 2.565], [9.338, 10.115, 10.516], [1.956, 6.848, 0.237], [3.594, 3.809, 9.235]], "Mg": [[0.407, 3.924, 9.823], [9.348, 7.455, 0.739], [9.664, 8.138, 5.748], [9.838, 3.923, 7.183], [2.372, 1.282, 7.786], [1.026, 1.397, 1.308], [0.547, 9.282, 8.592], [6.046, 3.727, 7.19], [4.74, 9.045, 4.038], [5.369, 2.111, 1.476], [9.294, 6.873, 8.531], [1.414, 9.503, 5.787], [1.97, 7.644, 3.469]], "O": [[9.227, 6.474, 2.493], [5.214, 0.227, 4.233], [5.758, 0.366, 0.663], [3.715, 9.345, 10.57], [6.727, 6.674, 3.192], [6.017, 5.329, 5.722], [9.268, 3.931, 0.723], [8.598, 6.494, 5.081], [8.078, 4.754, 7.034], [4.132, 2.456, 2.967], [5.844, 4.658, 9.274], [5.209, 4.558, 2.18], [10.084, 0.134, 8.652], [0.394, 8.386, 4.326], [6.053, 6.989, 8.11], [8.759, 0.853, 3.645], [0.605, 3.307, 6.132], [9.448, 2.948, 8.862], [1.873, 2.936, 3.918], [2.772, 1.551, 5.84], [8.424, 8.703, 3.983], [0.215, 6.012, 0.449], [2.006, 10.104, 7.585], [7.945, 5.955, 9.8], [7.816, 8.783, 0.47], [7.718, 0.271, 9.494], [1.254, 10.472, 10.676], [2.583, 5.545, 9.413], [1.41, 3.509, 1.209], [1.436, 5.601, 3.094], [7.103, 2.615, 0.484], [7.72, 4.274, 4.266], [4.049, 3.736, 7.32], [5.632, 6.938, 0.079], [8.924, 2.185, 6.086], [0.476, 7.975, 7.008], [2.086, 8.399, 1.59], [6.724, 2.196, 3.018], [9.692, 1.121, 0.971], [0.016, 5.428, 8.27], [2.412, 5.661, 6.166], [7.283, 10.679, 6.619], [5.613, 8.182, 5.629], [10.526, 0.013, 5.512], [3.9, 4.564, 4.511], [2.936, 0.351, 1.835], [5.18, 8.628, 2.137], [3.499, 7.705, 7.194], [5.985, 2.532, 5.593], [3.295, 5.845, 1.304], [9.92, 3.229, 3.206], [8.447, 8.081, 7.259], [10.048, 9.176, 1.594], [1.898, 2.862, 8.907], [3.898, 7.1, 3.85], [4.12, 0.632, 8.399], [5.675, 9.454, 8.911], [0.826, 0.737, 3.245], [1.99, 8.014, 9.272], [4.527, 2.51, 10.386], [6.915, 2.437, 8.404], [9.969, 8.29, 9.729], [2.847, 9.611, 4.403]], "Si": [[6.327, 6.211, 9.468], [2.477, 9.842, 0.856], [8.203, 7.143, 3.577], [7.678, 5.227, 5.556]]}}, "run_times": ["melt and quench on the learned potential PET-MAD-S 1.6 (with VASP's single points, to correct its pressure), 6 runs (98 to 101 atoms): 6,036 to 9,902 s each on 4 vCPUs (AMD EPYC).", "r²SCAN+rVV10 relaxation in VASP, 6 runs (98 to 101 atoms): 266 to 395 s each on 16 vCPUs (AMD EPYC, Intel Xeon).", "r²SCAN response to a field in VASP, 4 runs (101 atoms): 746 to 2,400 s each on 16 vCPUs (AMD EPYC, Intel Xeon).", "r²SCAN+rVV10 force constants in VASP, 4 runs (101 atoms): 721 to 980 s each on 16 vCPUs (AMD EPYC).", "r²SCAN+rVV10 elastic constants in VASP, 6 runs (98 to 101 atoms): 674 to 1,117 s each on 16 vCPUs (AMD EPYC, Intel Xeon).", "HSE06 levels in VASP, 4 runs (101 atoms): 121 to 176 s each on 16 vCPUs (AMD EPYC, Intel Xeon).", "r²SCAN optical spectrum in VASP, 4 runs (101 atoms): 435 to 739 s each on 16 vCPUs (AMD EPYC, Intel Xeon)."]}